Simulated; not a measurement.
{"formula": "Ba4Sb2N", "space_group": "I4/mmm", "property": "magnetic ground state among collinear orders", "method": {"name": "r²SCAN+rVV10", "program": "dft", "known_error": "On metals with no moment on V to Ni or in an f shell in our tests, it told rightly whether a magnet has a net moment or is an antiferromagnet in 4 of 7, gave moments to 7 of 18 that have no magnetic order, and made weak magnets' moments several times too large. Its competing phases and elements may have used any of our builds. Put on one zero, their energies agreed within 0.13 meV per atom in nine of ten, but about one magnetic run in fifty ended in another state."}, "notes": ["The moments are spins alone, and a site's is that within a sphere whose radius is about 0.4 of its atom's shortest bond.", "The values with spin–orbit coupling rest on a further run, with no atom moved and the spins started along c. All the others leave it out.", "r²SCAN+rVV10 can give a metal moments that are too large, or that the real one lacks, and can choose the wrong order."], "caution": "Some of these results are doubtful; see the notes after them.", "structure": {"cell": {"a": 5.267, "c": 18.321}, "sites": [["Ba", "4c", 0, 0.5, 0], ["Ba", "4e", 0, 0, 0.1694], ["Sb", "4e", 0, 0, 0.3621], ["N", "2a", 0, 0, 0]], "relaxed_in": "r²SCAN+rVV10", "starting_structure": "a calculated one from the Alexandria database"}, "values": {"magnetic_order": "ferromagnetic", "kind_of_order_is_decided_in_this_method": false, "net_moment_μB_per_formula_unit": 0.74, "magnetisation_T": 0.034, "site_moments_μB": {"N": 0.67}, "spin_polarisation_at_fermi_level_percent": -24, "with_spin_orbit": {"sizes_of_spin_moments_μB": {"N": 0.66}, "net_spin_moment_μB_per_formula_unit": 0.72}, "without_it_on_the_same_k_points": {"sizes_of_spin_moments_μB": {"N": 0.69}, "net_spin_moment_μB_per_formula_unit": 0.81}, "list_of_orders": [{"order": "parallel spins", "energy_meV_per_magnetic_atom": 0}, {"order": "spins opposed in none of the N–N pairs at 5.26 Å and all at 9.90 Å", "energy_meV_per_magnetic_atom": 0.1}, {"order": "spins opposed in 1/4 of the N–N pairs at 5.26 Å and 1/4 at 9.90 Å", "energy_meV_per_magnetic_atom": 49}, {"order": "spins opposed in half of the N–N pairs at 5.26 Å and half at 9.90 Å (0.4 μB on N)", "energy_meV_per_magnetic_atom": 64}]}, "ground_state": {"method": "r²SCAN+rVV10", "program": "dft", "energy_above_hull_meV_per_atom": 85}, "notes_on_the_results": {"notes": ["By their coarse meshes of k-points, the list's energies can be several meV off.", "The polarisation is averaged over about 0.1 eV, and is negative since it favours the minority spin.", "The magnetic order is undecided, since the lowest states are too close to rank with confidence. One of them has opposed spins and no net moment, and the values are for another.", "This is the lowest state found from six collinear starts. The list's distances and energies, per N, are from rougher runs with fewer k-points, on the structure relaxed from parallel spins. With the two compared states relaxed and with the full k-points, the best other state lies within 0.1 meV per N of it. The list leaves out the state without moments, which lies at +122.", "It isn't a half-metal: the majority spin has a gap of 1.00 eV, but the Fermi level lies 0.20 eV below it."]}}